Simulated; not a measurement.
{"formula": "Sr3ZnPtO6", "space_group": "R-3c", "property": "orbital make-up of the electronic states", "method": {"name": "r²SCAN, with Löwdin's projections of the states", "program": "our DFT code", "known_error": "In our tests on 61 crystals, our DFT code and VASP agreed within 0.05 eV on a centre and 1 point on a share nine times in ten, but another choice of orbitals often changes a share by 10 to 60% of itself, and typically moves a centre by 0.1 eV, or by 0.3 for an early metal's d and 0.7 for a metal's p."}, "notes": ["Our DFT code projects the states on free atoms' orbitals, made orthogonal by Löwdin's method, and our own script averages over energy, so counts and shares are approximate.", "A shell's centre is the mean energy of the middle 80% of its filled states, over all its element's atoms, and its marks are the means around their 10% and 90% points. Its count includes its share of the bonds, so a formally empty shell has one too.", "What a shell has below the lowest energy that is counted, as in the 2s bands of N, O and F, is left out, so its count can be short.", "In our tests against measurement (in arXiv:1505.05245 and arXiv:2007.11150), r²SCAN put the d states of Zn and Cd 1.6 to 3.2 eV too high.", "Energies are from the valence-band top, and states are counted down to −12 eV, or −17 for Zn 3d. A shell may have gaps between its marks, so its centre is a mean and needn't be a level. Weight in a distant band can pull a mark far out, and the centre too.", "The shares of the highest filled and the lowest empty state are means over any states that are degenerate with them. Those within 0.3 eV can differ, since a flatter band nearby can outweigh that state.", "The rest of the states lies in shells that aren't named, such as most elements' outer s, or in no orbital, as between the atoms. Most metals' empty p shells aren't projected on, so their neighbours' counts and shares take in part of that weight.", "The empty d shell of Sr is projected on for the shares, and not for the counts.", "The d shell of Sr is wide enough to take in part of the neighbours' states, so its weight in the filled states can be too high.", "These states are calculated without spin–orbit coupling, which would split Pt 5d.", "The remaining notes are on the crystal's structure and ground state.", "In our tests on compounds of Rh, Ir, Pd, Pt or Au with oxygen or a halogen, the gap in r²SCAN was typically 30 to 50% narrower than HSE06's, which may itself be too wide."], "structure": {"cell": {"a": 9.602, "c": 11.245}, "sites": [["Sr", "18e", 0.3644, 0, 0.25], ["Zn", "6a", 0, 0, 0.25], ["Pt", "6b", 0, 0, 0], ["O", "36f", 0.0202, 0.1727, 0.3861]], "relaxed_in": "r²SCAN", "starting_structure": "a measured one from the Crystallography Open Database"}, "values": {"filled_shells": {"Zn 3d": {"electrons_per_atom": 10.0, "centre_eV": -5.28, "lower_mark_eV": -5.8, "upper_mark_eV": -3.6}, "Pt 5d": {"electrons_per_atom": 7.6, "centre_eV": -3.76, "lower_mark_eV": -5.9, "upper_mark_eV": -0.3}, "O 2p": {"electrons_per_atom": 5.2, "centre_eV": -2.7, "lower_mark_eV": -5.5, "upper_mark_eV": -0.8}}, "shares_within_0.3_eV_of_the_valence_band_top_percent": {"O 2p": 56, "Pt 5d": 37, "Sr 4d": 2, "Zn 3d": 2, "the rest": 3}, "shares_within_0.3_eV_of_the_conduction_band_bottom_percent": {"Pt 5d": 44, "O 2p": 40, "Sr 4d": 6, "the rest": 10}, "shares_of_the_highest_filled_state_percent": {"O 2p": 61, "Pt 5d": 34, "Zn 3d": 2, "Sr 4d": 1, "the rest": 2}, "shares_of_the_lowest_empty_state_percent": {"Pt 5d": 44, "O 2p": 37, "Sr 4d": 8, "the rest": 11}}, "ground_state": {"method": "r²SCAN", "program": "our DFT code", "energy_above_hull_meV_per_atom": 0, "magnetic_order": "none"}, "run_times": {"this_property": ["Our DFT code, r²SCAN single point with density of states, 2 runs (22 atoms, 4×4×4 k-mesh, 9×9×9 k-mesh for the density of states): 20 to 23 s each on 16 vCPUs (AMD EPYC).", "Of these, the runs added for the analysis of the shells (methods run: r²SCAN) used 6.1 vCPU-minutes.", "Of these, the runs added for the analysis of the band edges (methods run: r²SCAN) used 5.3 vCPU-minutes.", "A calculation may also rest on runs that weren't added for it."]}}